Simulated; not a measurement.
{"material": "amorphous SiO₂/largely crystalline HfO₂ with an oxide layer of 75% Y and 25% Ta", "family": "dipole layers between amorphous silica and largely crystalline hafnia", "design": {"dopant": "Y", "codopant": "Ta", "share": 25}, "added_cations_1e14_per_cm2": {"Ta": 1.81, "Y": 5.44}, "method": "Learned potentials made this structure. NEP89 quenched the two films, and PET-MAD relaxed them, and then, with every mass set to 25 u, melted the middle of the stack at 5000 K, held it at 3200 K for 4.5 ps, cooled it to 1400 K in 9 ps and then to 100 K, and relaxed it. r²SCAN at 500 eV (PAW, Γ point, dipole correction) then relaxed it for up to 12 steps, towards 0.12 eV/Å. Atoms tagged 0 stayed where the potentials put them, and those tagged 2 moved as one body. The undoped stacks' and crystalline oxides' values were calculated beforehand in the DFT code, with the same PAW files. A threshold shift is the vacuum step of a blank, which is the same stack with a layer of HfO₂, less this stack's.", "check_against_measurements": "This method missed its check: for six elements, differences between mean shifts were 0.32 V off, where 0.25 was allowed and predicting no change gives 0.44. That supports a large change's direction, and not its size. The other quantities are unchecked. Measured with Y alone, in other stacks: −0.14 V for 0.1 nm of its oxide, and −0.22 V for 0.7 nm (Zheng et al., IEEE Transactions on Electron Devices, 2022).", "limits": "There is no silicon channel, gate metal or fixed charge, and the layer was put at the interface by hand. The potentials have no explicit long-range electrostatics. PET-MAD's energies favour large dipoles more than r²SCAN's do, so it probably exaggerates differences between layers. The slab's free faces can set its gap. The melt's height is fixed by an assumed volume for each oxide, which the added thickness mostly repeats.", "note": "This is one small glass. Its step scatters from glass to glass by 0.6 to 1.2 V, depending on the layer, so only the mean of many is a prediction. A state's shares are as the DFT code divides it among the atoms, and another division would give other shares.", "zero_of_the_shifts": "The blank only adds HfO₂ to HfO₂, which should shift nothing, yet its vacuum step lies 0.26 ± 0.05 V from that of the stack with no layer, for an unknown cause. So the zero of these shifts is unsure by about that much, and those from the blank were mostly more negative than the measured ones. This layer's mean shift is negative from the blank and positive from the stack with no layer, so the calculation doesn't show which way it moves a threshold.", "threshold_shift_of_all_cells_V": {"mean": -0.205, "standard_error": 0.072, "cells": 128, "mean_from_the_stack_with_no_layer": 0.06}, "r2SCAN": {"vacuum_step_hafnia_less_silica_eV": -2.637, "slab_gap_eV": 3.48, "highest_filled_state_shares": {"Si": 0.04, "O": 0.95, "Hf": 0.0, "Y": 0.01, "Ta": 0.0}, "lowest_empty_state_shares": {"Si": 0.0, "O": 0.39, "Hf": 0.61, "Y": 0.0, "Ta": 0.0}, "threshold_shift_V": 0.704, "largest_force_left_eV_per_angstrom": 0.069, "dopants": {"Ta": {"effective_coordination_number": 4.32, "oxygen_bond_angstrom": 1.874, "share_of_its_oxygens_on_Si": 0.44, "share_of_its_oxygens_on_Hf": 0.33}, "Y": {"effective_coordination_number": 5.0, "oxygen_bond_angstrom": 2.245, "share_of_its_oxygens_on_Si": 0.56, "share_of_its_oxygens_on_Hf": 0.4}}, "Si_O_Si_bridges": 38, "oxygens_on_one_Si": 20, "O_O_bonds": 0}, "structure_from_the_learned_potentials": {"cell_angstrom": [10.5, 10.5, 29.0], "elements": "Si O O O O Si Si O O O Si O Si O O Si Si O Si Si O O O O O O O Si O O Si O O O O O O O Si O Si Si O O Si O Si O O O O Si O O O O Si O O O Si O O Si O O Si O O Si Si Si O Hf Hf O O O O O O O O Hf O Hf O O O O O Hf O Hf O Hf O O O O O Hf Hf O O Hf Hf O O O O O Hf Hf O O O O Hf Hf O O O O Hf Hf O O O O Hf Hf O O Hf Hf O Hf Hf O O O Hf O O O Y Y O Y O O O O O O Y O Ta Y O Ta O Y O O", "tags": "0000010110110111001010101011001011000011011001010110110111100001101001002212221211111122212121211221211122121112221111221221121112222221122122111111111111111111111111", "positions_angstrom": [[2.89, 8.423, 5.72], [7.888, 6.806, 6.069], [8.286, 2.009, 7.047], [9.665, 8.575, 5.572], [4.387, 8.602, 5.145], [10.449, 2.459, 14.552], [6.776, 9.222, 8.602], [4.297, 3.939, 9.557], [7.557, 3.806, 12.896], [8.072, 8.752, 7.738], [2.316, 0.984, 11.245], [6.231, 6.107, 12.626], [1.938, 3.24, 6.787], [7.034, 0.061, 9.454], [9.609, 7.173, 10.249], [9.157, 5.715, 9.903], [1.843, 8.073, 8.261], [3.144, 2.26, 6.308], [7.635, 5.295, 12.323], [1.388, 6.0, 6.262], [6.018, 2.173, 10.5], [4.971, 0.527, 5.555], [5.63, 9.464, 13.752], [1.742, 9.541, 5.363], [10.116, 4.698, 10.827], [8.966, 5.626, 8.257], [7.677, 5.372, 10.635], [5.033, 0.96, 17.646], [0.643, 9.047, 7.72], [0.4, 2.81, 6.483], [9.96, 0.87, 10.109], [2.182, 4.626, 6.024], [1.404, 8.02, 12.296], [10.413, 0.848, 14.473], [7.006, 9.18, 5.31], [5.868, 2.868, 6.0], [1.496, 6.551, 7.794], [10.315, 5.756, 5.965], [2.61, 8.39, 11.284], [6.321, 8.035, 9.586], [8.16, 8.385, 6.144], [7.227, 1.096, 10.67], [8.666, 1.81, 10.501], [10.125, 0.452, 6.093], [8.85, 5.644, 6.633], [3.091, 1.811, 10.087], [0.329, 9.528, 6.182], [2.01, 8.196, 9.801], [4.987, 1.571, 8.059], [0.774, 1.3, 10.968], [1.202, 5.508, 13.114], [9.874, 1.693, 7.064], [9.636, 9.897, 10.602], [7.038, 0.468, 12.147], [2.157, 7.042, 5.285], [7.454, 0.646, 14.785], [7.066, 10.179, 13.548], [2.02, 4.013, 11.099], [8.155, 8.972, 13.634], [5.635, 9.435, 7.475], [4.702, 1.822, 6.466], [6.578, 3.609, 8.361], [3.113, 8.473, 7.337], [0.671, 4.358, 12.037], [8.476, 7.717, 16.324], [1.97, 3.516, 8.372], [2.737, 3.376, 9.794], [10.328, 1.296, 8.549], [8.047, 4.34, 6.169], [5.424, 2.76, 9.132], [7.188, 3.207, 6.891], [5.518, 9.542, 5.862], [3.572, 2.245, 22.027], [0.071, 0.774, 23.42], [0.093, 5.029, 19.69], [7.067, 2.244, 22.032], [5.316, 4.732, 23.797], [5.322, 7.173, 23.848], [5.377, 4.08, 20.151], [5.323, 9.981, 23.793], [0.013, 8.898, 17.969], [8.714, 6.261, 13.07], [8.906, 8.88, 20.152], [1.526, 7.45, 17.98], [3.258, 0.346, 15.203], [7.313, 4.899, 19.796], [0.068, 4.772, 21.84], [0.066, 7.496, 22.035], [0.077, 10.024, 21.836], [10.343, 6.306, 18.079], [1.824, 9.979, 23.791], [3.523, 4.839, 19.679], [3.569, 4.773, 21.842], [1.866, 2.282, 18.568], [0.069, 2.247, 22.034], [7.176, 10.209, 19.774], [1.695, 8.807, 20.102], [3.57, 7.494, 22.038], [8.817, 4.732, 23.796], [5.226, 10.026, 16.919], [7.074, 7.492, 22.029], [3.329, 9.901, 19.69], [5.449, 4.241, 17.286], [8.891, 6.173, 20.033], [1.824, 1.92, 23.844], [3.572, 0.774, 23.419], [4.406, 9.158, 15.195], [8.816, 7.176, 23.855], [7.177, 8.999, 18.237], [5.472, 2.239, 16.764], [8.751, 0.861, 19.392], [3.576, 10.018, 21.837], [7.07, 6.026, 23.424], [8.818, 3.362, 22.322], [1.784, 0.839, 20.014], [7.207, 3.794, 18.101], [6.909, 6.487, 18.518], [3.46, 0.891, 18.165], [7.069, 0.776, 23.423], [8.819, 8.612, 22.32], [1.722, 6.793, 16.099], [1.817, 4.728, 23.796], [8.824, 9.985, 23.788], [5.212, 8.919, 20.081], [8.729, 7.554, 18.382], [1.819, 8.61, 22.32], [0.079, 3.219, 13.065], [3.37, 8.494, 18.128], [6.343, 4.829, 15.665], [5.317, 1.925, 23.85], [5.319, 3.364, 22.322], [5.323, 8.61, 22.321], [1.813, 7.171, 23.85], [7.07, 10.022, 21.839], [0.065, 6.024, 23.426], [5.412, 7.873, 18.024], [1.875, 3.583, 20.216], [1.82, 3.362, 22.32], [3.567, 6.024, 23.427], [8.912, 3.624, 20.126], [8.818, 1.925, 23.849], [7.071, 4.77, 21.841], [0.032, 10.259, 19.561], [1.924, 6.119, 19.505], [0.099, 8.211, 14.395], [0.355, 3.676, 18.213], [5.48, 6.445, 10.597], [6.898, 2.86, 14.622], [1.482, 2.83, 15.22], [9.098, 2.549, 17.877], [4.506, 5.933, 18.24], [3.173, 7.957, 14.238], [2.878, 9.998, 11.384], [9.197, 2.925, 15.53], [5.448, 7.61, 16.043], [5.824, 0.984, 19.07], [7.204, 6.832, 14.78], [4.585, 2.886, 14.382], [3.013, 1.994, 14.433], [9.696, 8.276, 12.005], [3.874, 7.461, 11.426], [1.536, 7.08, 14.203], [2.66, 1.693, 12.664], [9.409, 9.663, 15.434], [3.458, 3.583, 18.085], [0.339, 1.077, 17.922]]}, "structure_after_r2SCAN": {"cell_angstrom": [10.5, 10.5, 29.0], "elements": "Si O O O O Si Si O O O Si O Si O O Si Si O Si Si O O O O O O O Si O O Si O O O O O O O Si O Si Si O O Si O Si O O O O Si O O O O Si O O O Si O O Si O O Si O O Si Si Si O Hf Hf O O O O O O O O Hf O Hf O O O O O Hf O Hf O Hf O O O O O Hf Hf O O Hf Hf O O O O O Hf Hf O O O O Hf Hf O O O O Hf Hf O O O O Hf Hf O O Hf Hf O Hf Hf O O O Hf O O O Y Y O Y O O O O O O Y O Ta Y O Ta O Y O O", "tags": "0000010110110111001010101011001011000011011001010110110111100001101001002212221211111122212121211221211122121112221111221221121112222221122122111111111111111111111111", "positions_angstrom": [[2.89, 8.423, 5.72], [7.888, 6.806, 6.069], [8.286, 2.009, 7.047], [9.665, 8.575, 5.572], [4.387, 8.602, 5.145], [10.51, 2.523, 14.422], [6.776, 9.222, 8.602], [4.314, 3.954, 9.524], [7.67, 3.818, 12.69], [8.072, 8.752, 7.738], [2.374, 0.971, 11.188], [6.288, 6.117, 12.515], [1.938, 3.24, 6.787], [7.023, 0.07, 9.462], [9.721, 7.209, 10.173], [9.221, 5.762, 9.853], [1.843, 8.073, 8.261], [3.144, 2.26, 6.308], [7.696, 5.328, 12.198], [1.388, 6.0, 6.262], [6.02, 2.198, 10.486], [4.971, 0.527, 5.555], [5.627, 9.698, 13.558], [1.742, 9.541, 5.363], [10.176, 4.735, 10.75], [8.966, 5.626, 8.257], [7.731, 5.44, 10.538], [5.201, 1.166, 17.36], [0.643, 9.047, 7.72], [0.4, 2.81, 6.483], [9.963, 0.895, 10.089], [2.182, 4.626, 6.024], [1.428, 8.118, 12.209], [10.514, 0.918, 14.343], [7.006, 9.18, 5.31], [5.868, 2.868, 6.0], [1.496, 6.551, 7.794], [10.315, 5.756, 5.965], [2.688, 8.42, 11.238], [6.332, 8.038, 9.589], [8.16, 8.385, 6.144], [7.272, 1.164, 10.616], [8.7, 1.894, 10.419], [10.125, 0.452, 6.093], [8.85, 5.644, 6.633], [3.104, 1.816, 10.02], [0.329, 9.528, 6.182], [2.046, 8.231, 9.784], [4.987, 1.571, 8.059], [0.813, 1.205, 10.952], [1.252, 5.587, 13.017], [9.874, 1.693, 7.064], [9.528, 9.952, 10.572], [7.179, 0.686, 12.158], [2.157, 7.042, 5.285], [7.56, 0.681, 14.75], [7.131, 10.279, 13.474], [2.083, 4.048, 11.059], [8.154, 9.02, 13.52], [5.635, 9.435, 7.475], [4.702, 1.822, 6.466], [6.578, 3.609, 8.361], [3.113, 8.473, 7.337], [0.733, 4.432, 11.951], [8.56, 7.776, 16.117], [1.97, 3.516, 8.372], [2.766, 3.384, 9.76], [10.328, 1.296, 8.549], [8.047, 4.34, 6.169], [5.425, 2.762, 9.112], [7.188, 3.207, 6.891], [5.518, 9.542, 5.862], [3.712, 2.477, 21.668], [0.211, 1.007, 23.062], [0.233, 5.226, 19.345], [7.207, 2.476, 21.673], [5.456, 4.964, 23.438], [5.462, 7.405, 23.489], [5.495, 4.237, 19.828], [5.463, 10.214, 23.434], [0.118, 9.124, 17.609], [8.776, 6.302, 12.931], [9.05, 9.096, 19.831], [1.67, 7.673, 17.723], [3.362, 0.57, 15.14], [7.41, 5.113, 19.45], [0.208, 5.004, 21.481], [0.206, 7.728, 21.676], [0.216, 10.256, 21.477], [10.498, 6.541, 17.805], [1.964, 10.211, 23.432], [3.662, 5.02, 19.306], [3.709, 5.005, 21.483], [1.957, 2.502, 18.16], [0.209, 2.479, 21.675], [7.322, 10.428, 19.43], [1.823, 9.028, 19.739], [3.71, 7.726, 21.679], [8.957, 4.964, 23.437], [5.364, 10.203, 16.701], [7.214, 7.724, 21.67], [3.458, 10.14, 19.332], [5.514, 4.431, 16.876], [9.032, 6.344, 19.724], [1.964, 2.152, 23.485], [3.712, 1.006, 23.06], [4.433, 9.345, 15.006], [8.955, 7.408, 23.496], [7.376, 9.264, 17.87], [5.688, 2.406, 16.466], [8.893, 1.082, 19.104], [3.716, 10.25, 21.478], [7.21, 6.258, 23.065], [8.958, 3.594, 21.964], [1.901, 1.056, 19.631], [7.304, 4.104, 17.724], [7.012, 6.802, 18.371], [3.632, 1.152, 17.877], [7.208, 1.009, 23.064], [8.959, 8.844, 21.961], [1.923, 6.884, 15.928], [1.957, 4.96, 23.437], [8.963, 10.217, 23.429], [5.358, 9.159, 19.726], [8.862, 7.74, 18.123], [1.959, 8.842, 21.961], [0.168, 3.272, 12.955], [3.501, 8.727, 17.783], [6.462, 4.972, 15.3], [5.457, 2.157, 23.491], [5.458, 3.596, 21.963], [5.462, 8.842, 21.962], [1.953, 7.403, 23.491], [7.21, 10.254, 21.48], [0.205, 6.256, 23.067], [5.571, 8.114, 17.731], [2.016, 3.772, 19.843], [1.96, 3.594, 21.961], [3.706, 6.256, 23.068], [9.018, 3.828, 19.778], [8.957, 2.157, 23.49], [7.211, 5.002, 21.482], [0.16, 10.486, 19.203], [2.082, 6.322, 19.205], [0.122, 8.258, 14.314], [0.438, 3.884, 17.869], [5.482, 6.412, 10.51], [6.977, 2.891, 14.389], [1.493, 2.938, 15.173], [9.148, 2.758, 17.611], [4.674, 6.123, 17.916], [3.167, 8.203, 14.074], [3.016, 10.015, 11.33], [9.215, 3.007, 15.316], [5.547, 7.807, 15.77], [6.0, 1.24, 18.774], [7.284, 6.967, 14.549], [4.569, 3.132, 14.281], [3.039, 2.174, 14.32], [9.718, 8.32, 11.911], [3.89, 7.414, 11.397], [1.586, 7.194, 14.059], [2.726, 1.73, 12.576], [9.478, 9.778, 15.358], [3.546, 3.807, 17.672], [0.421, 1.283, 17.574]]}, "run_times": ["melt and quench of 2 cells with the learned potential PET-MAD, 64 runs (166 atoms): 3,038 to 5,411 s each on 4 vCPUs (AMD EPYC).", "r²SCAN relaxation, 128 runs (166 atoms): 117 to 782 s each on 16 vCPUs (AMD EPYC, Intel Xeon).", "HSE06 single point, 4 runs (166 atoms): 373 to 841 s each on 16 vCPUs (AMD EPYC, Intel Xeon)."]}